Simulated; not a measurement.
{"formula": "BaIrAl2", "space_group": "Cmcm", "property": "electric field gradients and quadrupole couplings", "method": {"name": "r²SCAN", "program": "dft", "known_error": "These runs use's own PAW data, which differ from the ground state's."}, "notes": ["The gradients are for atoms at rest. Vzz is the tensor's principal value of largest size. A coupling is the size of eQVzz/h, for the isotope's tabulated quadrupole moment Q (Stone, IAEA, INDC(NDS)-0833, 2021).", "Spin–orbit coupling is left out, which can move the gradients at and beside Ir. In our tests it moved some heavy elements' by next to nothing, and Bi's in Bi₂Se₃ by over half."], "caution": "Some of these results are doubtful; see the notes after them.", "structure": {"cell": {"a": 4.276, "b": 12.299, "c": 7.306}, "sites": [["Ba", "4c", 0, 0.043, 0.25], ["Ir", "4c", 0, 0.7827, 0.25], ["Al", "8f", 0, 0.3054, 0.0642]], "relaxed_in": "r²SCAN", "starting_structure": "a calculated one from the Alexandria database"}, "values": {"sites": {"Ba": {"Vzz_1e21_V_per_m2": -17.1, "asymmetry": 0.61, "isotope": "137Ba", "quadrupole_coupling_size_MHz": 97.8, "highest_NQR_line_MHz": 51.9}, "Ir": {"Vzz_1e21_V_per_m2": 25.1, "asymmetry": 0.04, "Vzz_axis": "along b", "isotope": "191Ir", "quadrupole_coupling_size_MHz": 496, "highest_NQR_line_MHz": 248}, "Al": {"Vzz_1e21_V_per_m2": 4.11, "asymmetry": 0.04, "isotope": "27Al", "quadrupole_coupling_size_MHz": 14.6, "highest_NQR_line_MHz": 4.37}}}, "ground_state": {"method": "r²SCAN", "program": "dft", "energy_above_hull_meV_per_atom": 0, "magnetic_order": "none"}, "notes_on_the_results": {"notes": ["By Löwdin's projections in the DFT code, Ir's d orbitals hold 8.26 electrons, and dxy + dx²−y² − (dxz + dyz)/2 − dz² is −0.10, with z along the axis of Vzz. These counts move charge from anions to cations, so they compare only between sites with like neighbours, and to about 0.03 electron. A positive imbalance makes Vzz more positive, but uneven p orbitals, which aren't counted, often outweigh it.", "The gradient at Ir is less sure than the known error says.", "At Ba and Al, a coarser mesh of k-points may change the gradient by up to a quarter, or by 0.04 × 10²¹ V/m² where it is small."]}, "run_times": {"this_property": ["r²SCAN single point with electric field gradients (8 atoms, 2,058 k-points): 1.9 min on 4 vCPUs (Intel Xeon).", "r²SCAN single point with electric field gradients on a coarser k-mesh as a check (8 atoms, 1,120 k-points): 55 s on 4 vCPUs (Intel Xeon).", "r²SCAN single point (8 atoms, 480 k-points): 22 s on 4 vCPUs (AMD EPYC).", "Together these used 13 vCPU-minutes."]}}